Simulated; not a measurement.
{"formula": "RbCoSbCl6", "space_group": "P312", "property": "relaxed structure and formation energy", "method": {"name": "r²SCAN+U+rVV10 (U = 2.3 eV on Co)", "program": "dft", "known_error": "On oxides and halides with a U in our tests, it missed measured formation enthalpies by 0.03 eV per atom and volumes by 2% on average. Its competing phases and elements may have used any of our builds. Put on one zero, their energies agreed within 0.13 meV per atom in nine of ten, but about one magnetic run in fifty ended in another state."}, "notes": ["A learned potential took the relaxation's first steps, and DFT finished it. No distortion of lower symmetry was looked for, except any that an order of spins or orbitals brings, so the crystal may be unstable against one.", "The values with spin–orbit coupling rest on a further run, with no atom moved and the spins started along c. All the others leave it out.", "The hull is built from a list of measured and predicted phases of these elements, in the same method. Most of those were relaxed by a learned potential and then loosely by DFT, which in a few left the potential's cell as it was.", "The energies of the metals with a U, and of O₂, F₂ and Cl₂, each have a shift that is fitted to measured formation enthalpies.", "The formation energy is relative to bcc Rb, Co's fitted energy, rhombohedral Sb and Cl₂'s fitted energy.", "Our list of phases has no other structure of this formula, so none was compared.", "In our tests on five chlorides and bromides, the gap in r²SCAN with a U was up to 1.5 eV too narrow.", "r²SCAN+U+rVV10 can choose the wrong magnetic order, or give one to a crystal that really has none."], "caution": "Some of these results are doubtful; see the notes after them.", "structure": {"cell": {"a": 6.633, "c": 7.169}, "sites": [["Rb", "1a", 0, 0, 0], ["Co", "1d", "1/3", "2/3", 0.5], ["Sb", "1f", "2/3", "1/3", 0.5], ["Cl", "6l", 0.0228, 0.3753, 0.7005]], "relaxed_in": "r²SCAN+U+rVV10 (U = 2.3 eV on Co)", "before_relaxation": {"source": "a calculated one from the Alexandria database", "space_group": "P312", "cell": {"a": 6.733, "c": 7.336}, "sites": [["Rb", "1a", 0, 0, 0], ["Co", "1d", "1/3", "2/3", 0.5], ["Sb", "1f", "2/3", "1/3", 0.5], ["Cl", "6l", 0.0244, 0.386, 0.6977]]}}, "values": {"formation_energy_eV_per_atom": -1.274, "energy_above_hull_meV_per_atom": 55, "band_gap_eV": 2.55, "gap_is_direct": true, "least_direct_gap_eV": 2.55, "density_g_per_cm3": 2.91, "volume_Å3_per_atom": 30.35, "magnetic_order": "ferromagnetic", "kind_of_order_is_decided_in_this_method": false, "net_moment_μB_per_formula_unit": 3.0, "formation_energy_with_spin_orbit_eV_per_atom": -1.269, "band_gap_with_spin_orbit_eV": 2.53, "dimensions_of_bonding": 3, "is_polar": false, "nearest_neighbours_Å": {"Co–Cl": 2.46, "Sb–Cl": 2.66, "Rb–Cl": 3.23}, "neighbours": {"Rb": "6 Cl at 3.23 Å [RbCl₆ octahedron, angles 81 to 102°]", "Co": "6 Cl at 2.46 Å [CoCl₆ octahedron, angles 87 to 94°]", "Sb": "6 Cl at 2.66 Å [SbCl₆ octahedron, angles 79 to 94°]", "Cl": "1 Co at 2.46 Å, 1 Sb at 2.66 Å (Co–Cl–Sb 97°) and 1 Rb at 3.23 Å"}, "shortest_distances_of_other_pairs_Å": {"Co–Sb": 3.83}, "lowest_mixture_of_other_formulas": [{"formula": "RbSb2Cl7", "space_group": "P-1", "share_of_atoms": 0.37, "formation_energy_eV_per_atom": -1.288, "structure_is_by_analogy": true}, {"formula": "CoCl2", "space_group": "R-3m", "share_of_atoms": 0.333, "formation_energy_eV_per_atom": -1.06, "structure_is_from": "the Materials Project"}, {"formula": "Rb2SbCl5", "space_group": "P2_1/c", "share_of_atoms": 0.296, "formation_energy_eV_per_atom": -1.681, "structure_is_by_analogy": true}], "energy_above_that_mixture_meV_per_atom": 55}, "notes_on_the_results": {"notes": ["The lowest orders that were compared lie within 1 meV per magnetic atom of each other, so in this method the crystal would order only below about 10 K, if at all, unless other pairs of spins couple more strongly.", "Through its 6 Cl, Co shares edges with 3 Sb. Through its 6 Cl, Sb shares edges with 3 Co. That count leaves out Rb.", "The magnetic order is undecided, since the lowest states are too close to rank with confidence.", "Occupations of the d shells' natural orbitals, out of 1 for each spin, with U = 2.3 eV on Co: Co, majority 1.00 × 5 and minority 0.99 × 2, 0.13 × 2, 0.04.", "The electrons with a U may settle in several states, and this is the lowest that a search found in this cell.", "The band gap is direct, at a point near k = (0.32, 0.32, 0.17). Both edges of the gap belong to the minority spin. The conduction bands are as low at a point near k = (0.65, −0.33, 0.11), to within 0.01 eV. Here k is in the reciprocal axes of the conventional cell."]}, "run_times": {"relaxation_and_ground_state": ["The learned potential PET-OMat, first guess at the structure, which DFT may not use (9 atoms): 9 s on 4 vCPUs (AMD EPYC).", "r²SCAN+U+rVV10 single point, 9 runs: from 10 s (9 atoms, 4×4×4 k-mesh, light settings) to 54 s (9 atoms, 4×4×4 k-mesh, spin-polarised) on 4 vCPUs (Intel Xeon), summing to 3.8 min.", "r²SCAN+U+rVV10 single point, 3 runs (18 atoms, spin-polarised): from 14 s (32 k-points, light settings) to 21 s (75 k-points) on 16 vCPUs (Intel Xeon), summing to 50 s.", "r²SCAN+U+rVV10 search for the lowest filling of the orbitals, 2 runs (9 atoms, 12 k-points, spin-polarised, light settings): 28 to 46 s each on 4 vCPUs (Intel Xeon).", "r²SCAN+U+rVV10 relaxation (9 atoms, 4×4×4 k-mesh, spin-polarised, 5 steps): 27 s on 16 vCPUs (Intel Xeon).", "r²SCAN+U+rVV10 single point with band energies, 3 runs (9 atoms, 150 k-points, spin-polarised): from 16 s (bands at 12 k-points) to 33 s (bands at 57 k-points) on 16 vCPUs (Intel Xeon), summing to 69 s.", "r²SCAN+U+rVV10 single point with band energies (9 atoms, 3×3×3 k-mesh, bands at 20 k-points, spin-polarised): 35 s on 4 vCPUs (Intel Xeon).", "r²SCAN+U+rVV10+SOC single point with band energies (9 atoms, 3×3×3 k-mesh, bands at 20 k-points): 18 s on 16 vCPUs (Intel Xeon).", "Together these used 67 vCPU-minutes."]}}